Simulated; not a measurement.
{"series": "dissociative adsorption, as the crystal changes (reaction: Ge₂H₆(g) → Ge₂H₅* + H*; face: (001)-2×1; cover of the other sites: H; site: the two atoms of one dimer)", "what_changes": "the crystal", "about": "These values are gathered from the members' own records, and the series may have further members that aren't given here. A pair of members is compared in the methods that have both. The methods disagree on it if two put it in opposite orders, each by more than any stated margin, and it's otherwise too close to tell if one is within that margin. Signs are counted likewise. A percentage is null where the mean size is within the margin. Agreement between methods doesn't show that they're right.", "quantities": [{"quantity": "the barrier from the lowest earlier minimum on the surface to the saddle, in eV", "methods_and_checks": ["Plane-wave PAW DFT on slabs in the DFT code, with no zero-point terms. A learned potential proposed the structures, r²SCAN+rVV10 converged them, and any other method is a single point on those. This sort of step missed our check against measurements. Against 3 measured activation energies of hydrides' and HCl's sticking on Si(001) and Ge(001), with zero-point terms added and the lowest of our mechanisms for each, r²SCAN+rVV10 was off by 0.33 eV on average (98% of their mean size), and too low in each. On the same structures the error was 0.26 eV (77%) in HSE06-D3(BJ), 0.21 eV (62%) in rev-vdW-DF2, 0.19 eV (57%) in RPBE. An apparent activation energy of sticking is only a rough measure of the saddle's energy from the gas. RPBE has no dispersion term, so can put a state that dispersion binds, as it does a large adsorbed molecule, far too high. The methods' agreement is therefore also counted without it. A value “on a cluster” is a hybrid's on the slab, corrected to the named method on a cluster that is cut from it, and so isn't independent of that hybrid's."], "members": [{"member": "Ge, at the two atoms of one dimer (bare Ge and bare Ge)", "r²SCAN+rVV10": 0.54, "HSE06-D3(BJ)": 0.63, "rev-vdW-DF2": 0.6, "RPBE": 0.39, "ωB97M-V on a cluster": 0.79}, {"member": "Si, at the two atoms of one dimer (bare Si and bare Si)", "r²SCAN+rVV10": 0.23, "HSE06-D3(BJ)": 0.23, "rev-vdW-DF2": 0.24, "RPBE": 0.22, "ωB97M-V on a cluster": 0.35}], "agreement": {"margin": 0.03, "all methods but RPBE and ωB97M-V on a cluster": {"on_each_member's_sign": {"agree": 2, "disagree": 0}, "on_each_pair's_order": {"agree": 1, "disagree": 0}}, "all methods": {"on_each_member's_sign": {"agree": 2, "disagree": 0}, "on_each_pair's_order": {"agree": 1, "disagree": 0}}, "HSE06-D3(BJ) against r²SCAN+rVV10": {"on_each_member's_sign": {"agree": 2, "disagree": 0}, "on_each_pair's_order": {"agree": 1, "disagree": 0}, "mean_difference": 0.045, "mean_absolute_difference_as_percent_of_the_mean_size": 11.7, "mean_absolute_difference_in_changes_between_members_as_percent_of_their_mean_size": 29.0}, "rev-vdW-DF2 against r²SCAN+rVV10": {"on_each_member's_sign": {"agree": 2, "disagree": 0}, "on_each_pair's_order": {"agree": 1, "disagree": 0}, "mean_difference": 0.035, "mean_absolute_difference_as_percent_of_the_mean_size": 9.1, "mean_absolute_difference_in_changes_between_members_as_percent_of_their_mean_size": 16.1}, "RPBE against r²SCAN+rVV10": {"on_each_member's_sign": {"agree": 2, "disagree": 0}, "on_each_pair's_order": {"agree": 1, "disagree": 0}, "mean_difference": -0.08, "mean_absolute_difference_as_percent_of_the_mean_size": 20.8, "mean_absolute_difference_in_changes_between_members_as_percent_of_their_mean_size": 45.2}, "ωB97M-V on a cluster against r²SCAN+rVV10": {"on_each_member's_sign": {"agree": 2, "disagree": 0}, "on_each_pair's_order": {"agree": 1, "disagree": 0}, "mean_difference": 0.185, "mean_absolute_difference_as_percent_of_the_mean_size": 48.1, "mean_absolute_difference_in_changes_between_members_as_percent_of_their_mean_size": 41.9}}}, {"quantity": "the largest rise on the whole way from the reactants to the products, any desorption included, in eV", "methods_and_checks": ["Plane-wave PAW DFT on slabs in the DFT code, with no zero-point terms. A learned potential proposed the structures, r²SCAN+rVV10 converged them, and any other method is a single point on those. This sort of step missed our check against measurements. Against 3 measured activation energies of hydrides' and HCl's sticking on Si(001) and Ge(001), with zero-point terms added and the lowest of our mechanisms for each, r²SCAN+rVV10 was off by 0.33 eV on average (98% of their mean size), and too low in each. On the same structures the error was 0.26 eV (77%) in HSE06-D3(BJ), 0.21 eV (62%) in rev-vdW-DF2, 0.19 eV (57%) in RPBE. An apparent activation energy of sticking is only a rough measure of the saddle's energy from the gas. RPBE has no dispersion term, so can put a state that dispersion binds, as it does a large adsorbed molecule, far too high. The methods' agreement is therefore also counted without it. A value “on a cluster” is a hybrid's on the slab, corrected to the named method on a cluster that is cut from it, and so isn't independent of that hybrid's."], "members": [{"member": "Ge, at the two atoms of one dimer (bare Ge and bare Ge)", "r²SCAN+rVV10": 0.54, "HSE06-D3(BJ)": 0.63, "rev-vdW-DF2": 0.6, "RPBE": 0.64, "ωB97M-V on a cluster": 0.79}, {"member": "Si, at the two atoms of one dimer (bare Si and bare Si)", "r²SCAN+rVV10": 0.23, "HSE06-D3(BJ)": 0.23, "rev-vdW-DF2": 0.24, "RPBE": 0.32, "ωB97M-V on a cluster": 0.35}], "agreement": {"margin": 0.03, "all methods but RPBE and ωB97M-V on a cluster": {"on_each_member's_sign": {"agree": 2, "disagree": 0}, "on_each_pair's_order": {"agree": 1, "disagree": 0}}, "all methods": {"on_each_member's_sign": {"agree": 2, "disagree": 0}, "on_each_pair's_order": {"agree": 1, "disagree": 0}}, "HSE06-D3(BJ) against r²SCAN+rVV10": {"on_each_member's_sign": {"agree": 2, "disagree": 0}, "on_each_pair's_order": {"agree": 1, "disagree": 0}, "mean_difference": 0.045, "mean_absolute_difference_as_percent_of_the_mean_size": 11.7, "mean_absolute_difference_in_changes_between_members_as_percent_of_their_mean_size": 29.0}, "rev-vdW-DF2 against r²SCAN+rVV10": {"on_each_member's_sign": {"agree": 2, "disagree": 0}, "on_each_pair's_order": {"agree": 1, "disagree": 0}, "mean_difference": 0.035, "mean_absolute_difference_as_percent_of_the_mean_size": 9.1, "mean_absolute_difference_in_changes_between_members_as_percent_of_their_mean_size": 16.1}, "RPBE against r²SCAN+rVV10": {"on_each_member's_sign": {"agree": 2, "disagree": 0}, "on_each_pair's_order": {"agree": 1, "disagree": 0}, "mean_difference": 0.095, "mean_absolute_difference_as_percent_of_the_mean_size": 24.7, "mean_absolute_difference_in_changes_between_members_as_percent_of_their_mean_size": 3.2}, "ωB97M-V on a cluster against r²SCAN+rVV10": {"on_each_member's_sign": {"agree": 2, "disagree": 0}, "on_each_pair's_order": {"agree": 1, "disagree": 0}, "mean_difference": 0.185, "mean_absolute_difference_as_percent_of_the_mean_size": 48.1, "mean_absolute_difference_in_changes_between_members_as_percent_of_their_mean_size": 41.9}}}, {"quantity": "the saddle's energy from the gas, in eV", "methods_and_checks": ["Plane-wave PAW DFT on slabs in the DFT code, with no zero-point terms. A learned potential proposed the structures, r²SCAN+rVV10 converged them, and any other method is a single point on those. This sort of step missed our check against measurements. Against 3 measured activation energies of hydrides' and HCl's sticking on Si(001) and Ge(001), with zero-point terms added and the lowest of our mechanisms for each, r²SCAN+rVV10 was off by 0.33 eV on average (98% of their mean size), and too low in each. On the same structures the error was 0.26 eV (77%) in HSE06-D3(BJ), 0.21 eV (62%) in rev-vdW-DF2, 0.19 eV (57%) in RPBE. An apparent activation energy of sticking is only a rough measure of the saddle's energy from the gas. RPBE has no dispersion term, so can put a state that dispersion binds, as it does a large adsorbed molecule, far too high. The methods' agreement is therefore also counted without it. A value “on a cluster” is a hybrid's on the slab, corrected to the named method on a cluster that is cut from it, and so isn't independent of that hybrid's."], "members": [{"member": "Ge, at the two atoms of one dimer (bare Ge and bare Ge)", "r²SCAN+rVV10": 0.0, "HSE06-D3(BJ)": -0.11, "rev-vdW-DF2": 0.12, "RPBE": 0.64, "ωB97M-V on a cluster": 0.12}, {"member": "Si, at the two atoms of one dimer (bare Si and bare Si)", "r²SCAN+rVV10": -0.26, "HSE06-D3(BJ)": -0.44, "rev-vdW-DF2": -0.23, "RPBE": 0.32, "ωB97M-V on a cluster": -0.25}], "agreement": {"margin": 0.03, "all methods but RPBE and ωB97M-V on a cluster": {"on_each_member's_sign": {"agree": 1, "disagree": 1}, "on_each_pair's_order": {"agree": 1, "disagree": 0}}, "all methods": {"on_each_member's_sign": {"agree": 0, "disagree": 2}, "on_each_pair's_order": {"agree": 1, "disagree": 0}}, "HSE06-D3(BJ) against r²SCAN+rVV10": {"on_each_member's_sign": {"agree": 1, "disagree": 0, "too_close_to_tell": 1}, "on_each_pair's_order": {"agree": 1, "disagree": 0}, "mean_difference": -0.145, "mean_absolute_difference_as_percent_of_the_mean_size": 111.5, "mean_absolute_difference_in_changes_between_members_as_percent_of_their_mean_size": 26.9}, "rev-vdW-DF2 against r²SCAN+rVV10": {"on_each_member's_sign": {"agree": 1, "disagree": 0, "too_close_to_tell": 1}, "on_each_pair's_order": {"agree": 1, "disagree": 0}, "mean_difference": 0.075, "mean_absolute_difference_as_percent_of_the_mean_size": 57.7, "mean_absolute_difference_in_changes_between_members_as_percent_of_their_mean_size": 34.6}, "RPBE against r²SCAN+rVV10": {"on_each_member's_sign": {"agree": 0, "disagree": 1, "too_close_to_tell": 1}, "on_each_pair's_order": {"agree": 1, "disagree": 0}, "mean_difference": 0.61, "mean_absolute_difference_as_percent_of_the_mean_size": 469.2, "mean_absolute_difference_in_changes_between_members_as_percent_of_their_mean_size": 23.1}, "ωB97M-V on a cluster against r²SCAN+rVV10": {"on_each_member's_sign": {"agree": 1, "disagree": 0, "too_close_to_tell": 1}, "on_each_pair's_order": {"agree": 1, "disagree": 0}, "mean_difference": 0.065, "mean_absolute_difference_as_percent_of_the_mean_size": 50.0, "mean_absolute_difference_in_changes_between_members_as_percent_of_their_mean_size": 42.3}}}, {"quantity": "the adsorption energy, in eV", "methods_and_checks": ["Plane-wave PAW DFT on slabs in the DFT code, with no zero-point terms. A learned potential proposed the structures, r²SCAN+rVV10 converged them, and any other method is a single point on those. This sort of step missed our check against measurements. Against 3 measured activation energies of hydrides' and HCl's sticking on Si(001) and Ge(001), with zero-point terms added and the lowest of our mechanisms for each, r²SCAN+rVV10 was off by 0.33 eV on average (98% of their mean size), and too low in each. On the same structures the error was 0.26 eV (77%) in HSE06-D3(BJ), 0.21 eV (62%) in rev-vdW-DF2, 0.19 eV (57%) in RPBE. An apparent activation energy of sticking is only a rough measure of the saddle's energy from the gas. RPBE has no dispersion term, so can put a state that dispersion binds, as it does a large adsorbed molecule, far too high. The methods' agreement is therefore also counted without it. A value “on a cluster” is a hybrid's on the slab, corrected to the named method on a cluster that is cut from it, and so isn't independent of that hybrid's."], "members": [{"member": "Ge, at the two atoms of one dimer (bare Ge and bare Ge)", "r²SCAN+rVV10": -0.54, "HSE06-D3(BJ)": -0.73, "rev-vdW-DF2": -0.48, "RPBE": 0.24, "ωB97M-V on a cluster": -0.67}, {"member": "Si, at the two atoms of one dimer (bare Si and bare Si)", "r²SCAN+rVV10": -0.49, "HSE06-D3(BJ)": -0.67, "rev-vdW-DF2": -0.47, "RPBE": 0.09, "ωB97M-V on a cluster": -0.6}], "agreement": {"margin": 0.03, "all methods but RPBE and ωB97M-V on a cluster": {"on_each_member's_sign": {"agree": 2, "disagree": 0}, "on_each_pair's_order": {"agree": 0, "disagree": 0, "too_close_to_tell": 1}}, "all methods": {"on_each_member's_sign": {"agree": 0, "disagree": 2}, "on_each_pair's_order": {"agree": 0, "disagree": 1}}, "HSE06-D3(BJ) against r²SCAN+rVV10": {"on_each_member's_sign": {"agree": 2, "disagree": 0}, "on_each_pair's_order": {"agree": 1, "disagree": 0}, "mean_difference": -0.185, "mean_absolute_difference_as_percent_of_the_mean_size": 35.9, "mean_absolute_difference_in_changes_between_members_as_percent_of_their_mean_size": 20.0}, "rev-vdW-DF2 against r²SCAN+rVV10": {"on_each_member's_sign": {"agree": 2, "disagree": 0}, "on_each_pair's_order": {"agree": 0, "disagree": 0, "too_close_to_tell": 1}, "mean_difference": 0.04, "mean_absolute_difference_as_percent_of_the_mean_size": 7.8, "mean_absolute_difference_in_changes_between_members_as_percent_of_their_mean_size": 80.0}, "RPBE against r²SCAN+rVV10": {"on_each_member's_sign": {"agree": 0, "disagree": 2}, "on_each_pair's_order": {"agree": 0, "disagree": 1}, "mean_difference": 0.68, "mean_absolute_difference_as_percent_of_the_mean_size": 132.0, "mean_absolute_difference_in_changes_between_members_as_percent_of_their_mean_size": 400.0}, "ωB97M-V on a cluster against r²SCAN+rVV10": {"on_each_member's_sign": {"agree": 2, "disagree": 0}, "on_each_pair's_order": {"agree": 1, "disagree": 0}, "mean_difference": -0.12, "mean_absolute_difference_as_percent_of_the_mean_size": 23.3, "mean_absolute_difference_in_changes_between_members_as_percent_of_their_mean_size": 40.0}}}, {"quantity": "the reaction energy, in eV", "methods_and_checks": ["Plane-wave PAW DFT on slabs in the DFT code, with no zero-point terms. A learned potential proposed the structures, r²SCAN+rVV10 converged them, and any other method is a single point on those. This sort of step missed our check against measurements. Against 3 measured activation energies of hydrides' and HCl's sticking on Si(001) and Ge(001), with zero-point terms added and the lowest of our mechanisms for each, r²SCAN+rVV10 was off by 0.33 eV on average (98% of their mean size), and too low in each. On the same structures the error was 0.26 eV (77%) in HSE06-D3(BJ), 0.21 eV (62%) in rev-vdW-DF2, 0.19 eV (57%) in RPBE. An apparent activation energy of sticking is only a rough measure of the saddle's energy from the gas. RPBE has no dispersion term, so can put a state that dispersion binds, as it does a large adsorbed molecule, far too high. The methods' agreement is therefore also counted without it. A value “on a cluster” is a hybrid's on the slab, corrected to the named method on a cluster that is cut from it, and so isn't independent of that hybrid's."], "members": [{"member": "Ge, at the two atoms of one dimer (bare Ge and bare Ge)", "r²SCAN+rVV10": -2.02, "HSE06-D3(BJ)": -2.2, "rev-vdW-DF2": -1.62, "RPBE": -0.97, "ωB97M-V on a cluster": -2.17}, {"member": "Si, at the two atoms of one dimer (bare Si and bare Si)", "r²SCAN+rVV10": -2.67, "HSE06-D3(BJ)": -2.84, "rev-vdW-DF2": -2.46, "RPBE": -1.8, "ωB97M-V on a cluster": -2.8}], "agreement": {"margin": 0.03, "all methods but RPBE and ωB97M-V on a cluster": {"on_each_member's_sign": {"agree": 2, "disagree": 0}, "on_each_pair's_order": {"agree": 1, "disagree": 0}}, "all methods": {"on_each_member's_sign": {"agree": 2, "disagree": 0}, "on_each_pair's_order": {"agree": 1, "disagree": 0}}, "HSE06-D3(BJ) against r²SCAN+rVV10": {"on_each_member's_sign": {"agree": 2, "disagree": 0}, "on_each_pair's_order": {"agree": 1, "disagree": 0}, "mean_difference": -0.175, "mean_absolute_difference_as_percent_of_the_mean_size": 7.5, "mean_absolute_difference_in_changes_between_members_as_percent_of_their_mean_size": 1.5}, "rev-vdW-DF2 against r²SCAN+rVV10": {"on_each_member's_sign": {"agree": 2, "disagree": 0}, "on_each_pair's_order": {"agree": 1, "disagree": 0}, "mean_difference": 0.305, "mean_absolute_difference_as_percent_of_the_mean_size": 13.0, "mean_absolute_difference_in_changes_between_members_as_percent_of_their_mean_size": 29.2}, "RPBE against r²SCAN+rVV10": {"on_each_member's_sign": {"agree": 2, "disagree": 0}, "on_each_pair's_order": {"agree": 1, "disagree": 0}, "mean_difference": 0.96, "mean_absolute_difference_as_percent_of_the_mean_size": 40.9, "mean_absolute_difference_in_changes_between_members_as_percent_of_their_mean_size": 27.7}, "ωB97M-V on a cluster against r²SCAN+rVV10": {"on_each_member's_sign": {"agree": 2, "disagree": 0}, "on_each_pair's_order": {"agree": 1, "disagree": 0}, "mean_difference": -0.14, "mean_absolute_difference_as_percent_of_the_mean_size": 6.0, "mean_absolute_difference_in_changes_between_members_as_percent_of_their_mean_size": 3.1}}}]}